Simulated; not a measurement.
{"formula": "Na5SrTaP4", "space_group": "Cc", "property": "refractive index and optical absorption", "method": {"name": "r²SCAN by independent particles, moved to HSE06's gap, without excitons, local fields, phonons or spin–orbit coupling", "program": "dft", "known_error": "In our tests on 54 crystals with direct gaps over 1.2 eV, it missed the refractive index measured below the gap by 3% on average, while Abbe numbers were about a quarter too high, and absorption near the edge was often only half the measured."}, "notes": ["The onsets share the error of HSE06's gap. In our tests on 150 semiconductors to which it gave 1 to 4 eV, HSE06 missed the measured gap by 0.3 eV on average, and was up to about 1 eV too narrow in ionic ones.", "The remaining notes are on the crystal's structure and ground state.", "The gap in r²SCAN is typically 20 to 30% too narrow, by our tests."], "structure": {"cell": {"a": 9.302, "b": 16.073, "c": 7.355, "beta": 90.25}, "sites": [["Na", "4a", 0, 0.0329, 0], ["Na", "4a", 0.0118, 0.3608, 0.3367], ["Na", "4a", 0.2286, 0.4312, 0.8167], ["Na", "4a", 0.2874, 0.0708, 0.3452], ["Na", "4a", 0.3035, 0.2682, 0.5015], ["Sr", "4a", 0.2082, 0.2351, 0.0067], ["Ta", "4a", 0.009, 0.1647, 0.6126], ["P", "4a", 0.0038, 0.1685, 0.2885], ["P", "4a", 0.0042, 0.3068, 0.7177], ["P", "4a", 0.2182, 0.0962, 0.723], ["P", "4a", 0.2939, 0.4028, 0.2091]], "relaxed_in": "r²SCAN", "starting_structure": "a calculated one from the Materials Project"}, "values": {"refractive_index_at_long_wavelengths": 2.51, "electronic_permittivity": 6.31, "refractive_index_at_589_nm": 2.99, "refractive_index_at_589_nm_by_polarisation": {"along b": 2.95, "at 33° from a": 2.98, "at 33° from c": 3.03}, "birefringence_at_long_wavelengths": 0.063, "birefringence_at_589_nm": 0.077, "abbe_number": null, "onset_of_direct_absorption_at_1_per_μm_eV": 2.23, "onset_above_band_gap_eV": 0.24, "onset_of_direct_absorption_at_10_per_μm_eV": 2.51, "direct_absorption_at_589_nm_per_μm": 0, "efficiency_of_an_ideal_solar_cell_0.5_μm_thick_by_direct_absorption_percent": 15.9}, "ground_state": {"method": "r²SCAN", "program": "dft", "energy_above_hull_meV_per_atom": 0, "magnetic_order": "none"}, "notes_on_the_results": {"notes": ["Every transition is moved up by 0.35 eV, which makes the least direct gap 2.17 eV, as in HSE06. The band gap in HSE06 is 1.98 eV, and without phonons nothing is absorbed between the two.", "The transition across r²SCAN's least direct gap, at Γ, is weak: its Kane energy 2|p|²/m is 0.03 eV, as a mean over polarisations. The first transition at that point whose mean Kane energy is 1 eV or more lies 0.94 eV higher.", "The polarisations' onsets lie close together: their spread, from where one reaches 1 per μm to where all do, is 0.07 eV.", "Up to 9 eV, the mean ε₂, smoothed by 0.1 eV, has peaks of 7.5 at 3.0 eV, 7.6 at 3.7 eV and 7.4 at 4.6 eV.", "The mean index rises by 0.6045 from 656 to 486 nm, for an Abbe number of 3.3, which doesn't count, since the crystal absorbs at or near those wavelengths.", "Sunlight (AM1.5G) offers 15.0 mA/cm² above the band gap of 1.98 eV, of which a film 500 nm thick on a mirror, with no reflection at its front, absorbs 10.3 by direct transitions. With only the radiative loss of a perfect absorber with that gap, a film's efficiency would be 15.9%."]}, "run_times": {"this_property": ["HSE06 single point with band energies (22 atoms, 3×3×3 k-mesh, bands at 8 k-points): 53 s on 32 vCPUs (AMD EPYC).", "r²SCAN single point with independent-particle optics (22 atoms, 36 k-points, 208 bands, k·p interpolation between the k-points): 78 s on 4 vCPUs (AMD EPYC).", "r²SCAN single point with independent-particle optics (22 atoms, 36 k-points, 1 k-point for the optics, 59 empty bands): 36 s on 4 vCPUs (AMD EPYC).", "Together these used 36 vCPU-minutes."]}}